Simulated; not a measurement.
{"formula": "SrIr2O6", "space_group": "P-31m", "property": "surface energy and band edges", "of": {"face": "(2 -1 -1 4)", "termination": "SrO (out of SrIr2O2), with 2 O at 1.04 Å, Ir2O (out of SrIr2O2) at 1.20 Å and 2 O at 1.39 Å beneath it as cut"}, "method": {"name": "r²SCAN on a slab, with HSE06 for the band edges that are marked so", "program": "dft", "known_error": "Magnets with a gap are untested, and on ten faces of other crystals ionisation energies were on average 0.8 eV too low in r²SCAN and 0.4 eV off in HSE06, and up to 1.7 and 1.1 too low."}, "notes": ["The slab was started in the crystal's magnetic order, and no other was tried at the face.", "The band edges are the crystal's own, and leave out the face's states in the gap.", "The moments are sizes, for each element's outermost atoms, however deep those lie. Each is within a sphere whose radius is about 0.4 of its atom's shortest bond, so a change in that bond at the face changes the value by that alone.", "The cut isn't flat, but goes round some atoms.", "The cut breaks 9.4 Sr–O (2.52 Å) and 3.7 Ir–O (1.99 Å) bonds per nm², for the two new faces together.", "The slab's atoms weren't shaken in DFT, so any distortion that orders the orbitals at the face may have been missed. In our tests with a U on six faces whose ions have a choice of orbitals, shaking lowered two surface energies, by 12 and 23%.", "The slab is bare and stoichiometric. A learned potential (PET-OMat) chose its cut and starting positions, from which r²SCAN relaxed it, with its middle held. A reconstruction may have been missed.", "The remaining notes are on the crystal's structure and ground state.", "The ground state's two gaps alone don't show whether spin–orbit coupling has inverted the bands.", "With spin–orbit coupling a gap in r²SCAN is usually too narrow, unless the bands are inverted, so it needn't be nearer the real one than the gap without.", "The magnetic orders were compared without spin–orbit coupling, which is strong on Ir, and can change which is lowest.", "r²SCAN can choose the wrong magnetic order, or give one to a crystal that really has none."], "caution": "Some of these results are doubtful; see the notes after them.", "structure": {"cell": {"a": 5.247, "c": 5.304}, "sites": [["Sr", "1a", 0, 0, 0], ["Ir", "2d", "1/3", "2/3", 0.5], ["O", "6k", 0.3707, 0, 0.3025]], "relaxed_in": "r²SCAN", "starting_structure": "a calculated one, made by putting other elements into a structure from the Materials Project or the Crystallography Open Database and relaxing it with the learned potential PET-OMat", "slab": {"atoms": 144, "thickness_A": 19.0, "surface_cell": {"a": 9.23, "b": 11.56, "gamma": 90.0}}}, "values": {"surface_energy_J_per_m2": 0.92, "ionisation_energy_eV": 4.83, "electron_affinity_eV": 4.51, "ionisation_energy_hse06_eV": 5.59, "electron_affinity_hse06_eV": 4.24, "gap_at_face_eV": 0.21, "filled_surface_states_above_valence_top_eV": 0.11, "tensile_surface_stress_averaged_over_directions_N_per_m": 0.0, "outer_atoms_move_out_from_slab_middle_A": {"Sr": -0.56, "O": -0.18}, "moment_within_spheres_of_topmost_atoms_μB": {"Ir": 0.27}, "their_moment_within_spheres_in_the_crystal_μB": {"Ir": 0.72}}, "ground_state": {"method": "r²SCAN", "program": "dft", "energy_above_hull_meV_per_atom": 13, "magnetic_order": "antiferromagnetic", "kind_of_order_is_decided_in_this_method": false}, "notes_on_the_results": {"notes": ["The values leave out spin–orbit coupling, which takes the crystal's gap from 0.32 to 0.13 eV, and can move both band edges. If it inverts the bands, the real face may have states that cross the gap.", "The remaining notes are on the crystal's structure and ground state.", "The magnetic order is undecided, since the states that were compared may fill their orbitals differently.", "In its magnetic order, a distortion strains the crystal by up to 1.7% and shifts atoms by up to 0.04 Å, which is averaged out in the structure that is given.", "Without a U, the gap in r²SCAN of a compound with moments on an open d shell can be several times too narrow.", "By the formula's charges, its Ir has four 5d electrons, and in an octahedron spin–orbit coupling usually leaves such an ion with no moment (J = 0). So the real crystal may well have no moments on Ir, and no order of them. In our tests K₂OsBr₆ and Ba₂YIrO₆ kept their moments even with the coupling, though both are really non-magnetic (Warzanowski et al., doi:10.1103/PhysRevB.108.125120, 2023; and Hammerath et al., arXiv:1707.06027, 2017)."]}, "run_times": {"this_property": ["The learned potential PET-OMat, first guess at the structure, which DFT may not use (18 atoms): 9 s on 4 vCPUs (AMD EPYC).", "The learned potential PET-OMat, screening and relaxations of candidate slabs, 4 runs: from 85 s (at most 96 atoms, 1 face) to 6.4 min (at most 96 atoms, 12 faces) on 16 vCPUs, summing to 14 min.", "r²SCAN relaxation in a fixed cell, 6 runs (spin-polarised, cell with vacuum): from 44 s (36 atoms, 15 k-points, 7 steps) to 6.7 min (90 atoms, 6 k-points, 19 steps) on 16 vCPUs (AMD EPYC), summing to 19 min.", "r²SCAN single point, 12 runs (spin-polarised): from 10 s (18 atoms, 180 k-points) to 4.4 min (144 atoms, 12 k-points, cell with vacuum) on 16 vCPUs (AMD EPYC), summing to 14 min.", "r²SCAN single point with band energies, 4 runs (spin-polarised): from 9 s (18 atoms, 72 k-points, bands at 1 k-point) to 16 min (144 atoms, 12 k-points, bands at 14 k-points, cell with vacuum) on 16 vCPUs, summing to 22 min.", "r²SCAN single point with band energies (18 atoms, 32 k-points, bands at 1 k-point, spin-polarised): 17 s on 4 vCPUs (Intel Xeon).", "HSE06 single point with band energies (18 atoms, 32 k-points, bands at 5 k-points, spin-polarised): 56 s on 16 vCPUs (AMD EPYC).", "HSE06 single point, 2 runs (spin-polarised, cell with vacuum): 71 min (72 atoms, 6 k-points) and 4.8 h (90 atoms, 4 k-points) on 32 vCPUs (AMD EPYC).", "HSE06 single point (36 atoms, 8 k-points, spin-polarised, cell with vacuum): 42 min on 16 vCPUs (AMD EPYC).", "HSE06 single point, with its SCF unconverged (36 atoms, 8 k-points, spin-polarised, cell with vacuum): 5.6 min on 16 vCPUs (AMD EPYC).", "HSE06 single point, with its SCF unconverged (90 atoms, 4 k-points, spin-polarised, cell with vacuum): 39 min on 32 vCPUs (Intel Xeon).", "Together these used 243 vCPU-hours.", "These runs were for 3 cuts of its faces together."]}}